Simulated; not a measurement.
{"step": "AlH(hfac)* → Al(hfac)* + H*", "abbreviations": {"hfac": "hexafluoroacetylacetonate, C5HO2F6"}, "face": "Rh(111)", "about": "Part of a network of reactions for the thermal atomic layer deposition of Rh on itself. The slab was cut from the crystal at rev-vdW-DF2's lattice (a = 3.811 Å), and is 6.6 Å thick, with its lowest 50% of atoms held. In rev-vdW-DF2's tests of this slab with Cl, CO and an adatom, a finer k-mesh than the energies' moved an energy of adsorption by up to 0.01 eV (0.6%), a wider cell (where the site was the same) by 0.04 eV (2.1%), and more held layers by 0.06 eV (3.0%), where the percentages are of those energies' mean size. The clean slab has no moment in rev-vdW-DF2, but r²SCAN+rVV10 has a magnetic state that is 3 meV an atom lower, which isn't used.", "method": "Plane-wave PAW DFT in our DFT code. rev-vdW-DF2 made the structures and vibrations, from starts that learned potentials proposed, and r²SCAN+rVV10, optB88-vdW and RPBE are single points on those structures. optB88-vdW is close kin to rev-vdW-DF2, so their agreement shows little, and RPBE has no dispersion, so it binds large fragments too weakly. A star marks what is adsorbed. Each fragment is alone in its cell on a clean face, where a film that grows is crowded and rough. Energies are electronic, with no zero-point energy unless they say so. The slab is Rh100, with its lowest 50 atoms held, in a cell of 1.57 nm² by 27.5 Å, with a dipole correction. Its k-mesh is 2×2 shifted for structures and 3×3 for energies, which are extrapolated from a Gaussian smearing of 0.2 eV. Each energy had a search for lower electronic states. rev-vdW-DF2's also tested for a magnet, and the other methods have spin only where it found one. Wavenumbers are with the slab held still, so by the reduced mass the stretch of a bond to one of its atoms is too low, by up to about half where that atom is much the lighter. Reactants and products are each at their lowest found, and apart, from runs that aren't among those timed here. Atoms count as bonded within 1.22 times the sum of their covalent radii plus 0.1 Å, and hollows of different stacking aren't told apart.", "search": "The learned potential PET-MAD began 18 scans and 40 guesses with the bonds half made, and refined the lowest, which it also tried at 24 other places. Another learned potential climbed from 32 copies of the lowest tops. DFT tried 2 of the lowest paths, and a lower one may exist. Moves between sites and conformers are taken to be faster than the step. One calculator jumped between all these structures, which is the likely cause of any warning on its trajectory's energy.", "known_errors": ["Against 15 barriers of small molecules on Ru, Rh, Ir and NiAl, derived from measurements (three are those of functionals that match molecular beams, one of them RPBE), the mean absolute error was 0.41 eV (46% of the mean size) in rev-vdW-DF2, 0.50 (55%) in r²SCAN+rVV10, 0.35 (39%) in optB88-vdW and 0.16 (18%) in RPBE. On average rev-vdW-DF2 put the 7 from the gas 0.56 eV (77%) too low, the 5 splittings on the surface 0.29 eV (31%) too low and the 3 recombinations 0.28 eV (22%) too high. In rev-vdW-DF2, 29 differences between them of over 0.2 eV (0.87 on average) were 58% off, and 86% had the right sign. So rev-vdW-DF2 missed our pass mark (0.2 eV and 25%, with differences under 50% off and 85% right in sign). RPBE met it. Trends between faces are barely tested. No measured case had a halogen, a precursor or a large ligand, or was on Mo or a silicide.", "In all 26 whole reactions that were checked against tabulated enthalpies (of metal halides, carbonyls and RuO₄), all four methods put the way from the gaseous precursor to the film too far uphill, by a mean 1.6 to 1.9 eV a molecule (47% to 57% of the mean size). Their spread doesn't show this error, and how it's shared among the steps is unknown.", "A random 162 steps were searched again on PET-MAD alone, about three times as hard and from another seed. In rev-vdW-DF2 its top was over 0.1 eV lower (about 14% of a typical barrier) in 24, and that much higher in 11. Only 10 of the lower ones were converged saddles that lead to the products, and those were at most 0.5 eV lower.", "As a test of the program alone, VASP made r²SCAN+rVV10 single points on the same structures for 1099 steps of smaller fragments without spin. Its barriers differed from our DFT code's by a mean 0.004 eV (0.6% of their mean size), and by at most 0.03."], "outcome": "The top is a saddle that was converged on DFT's forces, with a negative curvature along its mode. DFT relaxations from its two sides gave the structures before and after it. Those could stop at 0.05 eV/Å, so either may be a shelf and no true minimum.", "top_above_the_reactants_eV": {"rev-vdW-DF2": 0.09, "r²SCAN+rVV10": 0.12, "optB88-vdW": 0.11, "RPBE": 0.1, "range": "0.03 eV, 29% of their mean size (0.03 eV without RPBE)"}, "reaction_energy_eV": {"rev-vdW-DF2": -0.02, "r²SCAN+rVV10": 0.02, "optB88-vdW": 0.02, "RPBE": 0.05, "range": "0.07 eV, of values near zero (0.04 eV without RPBE)", "signs": "too near zero to tell"}, "rates": {"about": "By transition-state theory, at kT/h over the highest in free energy of the top and the two sides, with no tunnelling, diffusion or count of equivalent paths. Where two fragments meet, a constant is per site, and is to be multiplied by both coverages. The adsorbate's atoms vibrate harmonically on a rigid slab, with imaginary modes and those under 50 cm⁻¹ raised to that, which understates the entropy of what is loosely bound.", "°C": [200, 300, 400], "forward": {"rev-vdW-DF2_zero_point_change_to_the_top_eV": -0.04, "rev-vdW-DF2_prefactor_over_the_top_at_300_°C_per_s": "1.9e+13", "log10_rate_constant_per_s": {"rev-vdW-DF2": [12.7, 12.8, 13.0], "r²SCAN+rVV10": [12.3, 12.6, 12.7], "optB88-vdW": [12.5, 12.7, 12.8], "RPBE": [12.5, 12.7, 12.8], "range": [0.4, 0.2, 0.3], "range_without_RPBE": [0.4, 0.2, 0.3]}}, "backward": {"rev-vdW-DF2_zero_point_change_to_the_top_eV": -0.03, "rev-vdW-DF2_prefactor_over_the_top_at_300_°C_per_s": "1.8e+13", "log10_rate_constant_per_s": {"rev-vdW-DF2": [12.3, 12.6, 12.7], "r²SCAN+rVV10": [12.4, 12.7, 12.8], "optB88-vdW": [12.6, 12.8, 12.9], "RPBE": [13.0, 13.1, 13.1], "range": [0.7, 0.5, 0.4], "range_without_RPBE": [0.3, 0.2, 0.2]}}}, "in_rev-vdW-DF2": {"apart": {"AlH(hfac)*": "Al to 3 Rh; H to 1 Rh; O to 1 Rh; C to 1 Rh (×3)", "Al(hfac)*": "Al to 3 Rh; C to 1 Rh (×3); O to 1 Rh", "H*": "H to 3 Rh"}, "along_the_path": {"before": {"eV_against_the_top_on_the_structures_mesh": -0.09, "parting_Al1–H2_Å": 1.85, "bonded": "Al to 3 Rh; H to 1 Rh; O to 1 Rh; C to 1 Rh (×3)"}, "top": {"eV_against_the_top_on_the_structures_mesh": 0.0, "parting_Al1–H2_Å": 2.56, "bonded": "Al to 3 Rh; H to 1 Rh; O to 1 Rh; C to 1 Rh (×3)"}, "after": {"eV_against_the_top_on_the_structures_mesh": -0.17, "parting_Al1–H2_Å": 3.46, "bonded": "Al to 3 Rh; H to 3 Rh; O to 1 Rh; C to 1 Rh (×3)"}}, "at_the_top": {"bonds_to_the_slab_Å": {"Al1–Rh(s)": [2.47, 2.48, 2.51], "H2–Rh(s)": [1.6], "O3–Rh(s)": [2.18], "C4–Rh(s)": [2.15], "C5–Rh(s)": [2.17], "C7–Rh(s)": [2.27]}, "own_bonds_Å": {"Al1–O3": 1.86, "O3–C4": 1.41, "C4–C5": 1.48, "C5–C7": 1.44, "Al1–O8": 1.78, "C7–O8": 1.35, "C7–C9": 1.53, "C9–F10": 1.36, "C9–F11": 1.35, "C9–F12": 1.35, "C4–C13": 1.53, "C13–F14": 1.36, "C13–F15": 1.35, "C13–F16": 1.35}, "bader_charge_e": 0.32, "bader_charges_e": {"Al1": 2.13, "O3": -1.18, "C4": 0.44, "C5": -0.08, "C7": 0.58, "O8": -1.27, "C9": 1.75, "F10": -0.64, "F11": -0.61, "F12": -0.64, "C13": 1.75, "F14": -0.61, "F15": -0.64, "F16": -0.64}, "work_function_eV": {"clean": 5.42, "with_it": 5.47}, "d_band_centre_of_the_bonded_atoms_when_clean_eV": -1.77, "largest_move_of_a_slab_atom_Å": 0.31, "wavenumbers_cm-1": "348i 45 60 61 66 68 75 96 121 152 168 186 208 238 268 279 290 318 363 373 394 445 475 506 514 540 587 590 607 675 697 730 773 801 877 951 1006 1054 1074 1082 1096 1139 1175 1223 1261 1381 1874 3039", "structure_Å": "Al1 0.00 0.00 1.93; H2 0.27 2.53 1.65; O3 1.70 -0.74 2.07; C4 2.01 -2.12 2.12; C5 0.84 -3.01 2.23; H6 1.06 -4.04 2.51; C7 -0.49 -2.55 2.51; O8 -0.82 -1.28 2.85; C9 -1.45 -3.52 3.20; F10 -1.21 -4.82 2.87; F11 -1.30 -3.42 4.54; F12 -2.75 -3.25 2.92; C13 3.08 -2.34 3.18; F14 2.59 -2.00 4.41; F15 4.18 -1.58 2.98; F16 3.46 -3.63 3.25; Rh(s) -1.48 -0.53 -0.02; Rh(s) 1.38 -0.51 -0.07; Rh(s) -0.06 1.82 0.26; Rh(s) 2.62 -2.79 0.17; Rh(s) -0.14 -2.88 0.29"}}, "notes": ["Whatever has over nine atoms other than H is in a wider cell than the rest. Each energy is taken against its own cell's clean slab."], "run_times": ["a search for a fragment's poses with the learned potential PET-MAD (116 atoms): 1,101 s on 16 vCPUs (AMD EPYC).", "a search for a step's saddles with the learned potential PET-MAD (116 atoms): 1,164 s on 16 vCPUs (AMD EPYC).", "rev-vdW-DF2 search for a saddle and its ends in our DFT code, with the learned potential PET-MAD choosing the steps (116 atoms): 1,952 s on 16 vCPUs (AMD EPYC).", "rev-vdW-DF2 relaxation of a slab in our DFT code (100 atoms): 59 s on 16 vCPUs (AMD EPYC).", "rev-vdW-DF2 single point on a slab in our DFT code, with a search for lower electronic states, 3 runs (100 to 116 atoms): 39 to 3,591 s each on 16 vCPUs (AMD EPYC, Intel Xeon).", "r²SCAN+rVV10 single point on a slab in our DFT code, with a search for lower electronic states, 2 runs (100 to 116 atoms): 298 to 682 s each on 16 vCPUs (AMD EPYC).", "optB88-vdW single point on a slab in our DFT code, with a search for lower electronic states, 2 runs (100 to 116 atoms): 86 to 168 s each on 16 vCPUs (AMD EPYC).", "RPBE single point on a slab in our DFT code, with a search for lower electronic states, 2 runs (100 to 116 atoms): 68 to 160 s each on 16 vCPUs (AMD EPYC).", "searches for saddles and their ends with a learned potential, and not DFT (116 atoms): 14 s on one shared H100.", "rev-vdW-DF2 force constants of an adsorbate by finite differences in our DFT code, 3 runs (116 atoms): 1,099 to 2,981 s each on 16 vCPUs (AMD EPYC)."]}